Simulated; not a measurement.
{"formula": "Pr3Au3Bi4", "space_group": "I-43d", "property": "band gap under pressure", "method": {"name": "r²SCAN+rVV10, from cells of slightly less and more volume with the shape and atoms relaxed, at 0 K", "program": "our DFT code", "known_error": "In our tests of r²SCAN on nine mostly stiff crystals without moments, the gap's dE/d ln V was on average 1.0 eV from the measured one and its dE/dP 7 meV per GPa, though a soft crystal's error per GPa can be many times that; none of those tests used our PAW files with 4f in the core."}, "notes": ["With 4f held in the core, the band edges are those of the other electrons, and the real crystal may have a 4f level between them.", "The remaining notes are on the crystal's structure and ground state.", "Pr is calculated as trivalent, with its 4f electrons held in the core, so their moment and levels are left out. Its PAW file is pslibrary's, regenerated with an added f projector that was set by agreement with VASP.", "Without spin–orbit coupling, the gap in r²SCAN+rVV10 of a compound of Pb, Bi or Po can be far wider than the real one, as it is in PbTe and Bi₂Te₃."], "caution": "The crystal's structure or ground state is in some doubt; see the notes after the results.", "structure": {"cell": {"a": 10.26}, "sites": [["Pr", "12a", 0.375, 0, 0.25], ["Au", "12b", 0.875, 0, 0.25], ["Bi", "16c", 0.0881, 0.0881, 0.0881]], "relaxed_in": "r²SCAN+rVV10", "starting_structure": "a calculated one from the Materials Project"}, "values": {"gap_slope_with_pressure_meV_per_GPa": 24.2, "gap_slope_with_log_volume_eV": -1.87, "least_direct_gap_slope_with_log_volume_eV": -1.44, "hydrostatic_bulk_modulus_GPa": 77.3}, "ground_state": {"method": "r²SCAN+rVV10", "program": "our DFT code", "energy_above_hull_meV_per_atom": 0, "band_gap_eV": 0.57, "magnetic_order_without_4f_moments": "none"}, "notes_on_the_results": {"notes": ["With 2% less and more volume (steps of 0.02 in ln V), and the shape and atoms relaxed, the pressure changes by +1.62 and −1.47 GPa, which is a bulk modulus of 77.3 GPa.", "The r²SCAN+rVV10 gap changes by +37 meV when squeezed and by −37 meV when stretched, so dE/d ln V is −1.87 eV and dE/dP is 24.2 meV per GPa.", "The least direct gap changes by +29 meV when squeezed and by −28 meV when stretched, so its dE/d ln V is −1.44 eV and its dE/dP is 18.6 meV per GPa.", "Spin–orbit coupling is left out. With Au or Bi it can narrow the gap or close it, and change its slope.", "The remaining notes are on the crystal's structure and ground state.", "A further run in VASP shows that spin–orbit coupling may open, close or invert a gap in the ground state."]}, "run_times": {"this_property": ["Our DFT code, r²SCAN+rVV10 relaxation in a fixed cell, 3 runs (20 atoms, 5×5×5 k-mesh): from 24 s (1 step) to 46 s (3 steps) on 16 vCPUs (AMD EPYC), summing to 1.9 min.", "Our DFT code, r²SCAN+rVV10 single point with band energies, 5 runs (20 atoms, 4×4×4 k-mesh, bands at 10 k-points): 13 to 17 s each on 16 vCPUs (AMD EPYC), summing to 77 s.", "Together these used 51 vCPU-minutes."]}}